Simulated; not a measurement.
{"formula": "RuRh4", "space_group": "I4/m", "property": "relaxed structure and formation energy", "method": {"name": "r²SCAN", "program": "dft", "known_error": "On alloys and other crystals with few anions or none in our tests, it missed measured formation enthalpies by 0.05 eV per atom and volumes by 1.5% on average. Its competing phases and elements may have used any of our builds. Put on one zero, their energies agreed within 0.13 meV per atom in nine of ten, but about one magnetic run in fifty ended in another state."}, "notes": ["A learned potential took the relaxation's first steps, and DFT finished it. No distortion of lower symmetry was looked for, except any that an order of spins or orbitals brings, so the crystal may be unstable against one.", "The hull is built from a list of measured and predicted phases of these elements, in the same method. Most of those were relaxed by a learned potential and then loosely by DFT, which in a few left the potential's cell as it was.", "In our tests the cohesive energies of 22 transition metals missed by 0.4 eV per atom on average, and a compound carries its elements' errors in proportion.", "The states at the Fermi level are averaged over about 0.1 eV.", "The formation energy is relative to hcp Ru and fcc Rh."], "caution": "Some of these results are doubtful; see the notes after them.", "values": {"formation_energy_eV_per_atom": 0.015, "energy_above_hull_meV_per_atom": 19, "cohesive_energy_eV_per_atom": 5.6, "band_gap_eV": 0.0, "states_at_fermi_level_per_eV_per_atom": 1.22, "unenhanced_sommerfeld_coefficient_mJ_per_K2_per_mol_of_atoms": 2.88, "density_g_per_cm3": 12.46, "volume_Å3_per_atom": 13.67, "magnetic_order": "none", "dimensions_of_bonding": 3, "is_polar": false, "nearest_neighbours_Å": {"Rh–Rh": 2.66, "Ru–Rh": 2.68}, "neighbours": {"Ru": "12 Rh at 2.68 Å [cuboctahedron]", "Rh": "9 Rh at 2.66 to 2.72 Å and 3 Ru at 2.68 Å [cuboctahedron]"}, "shortest_distances_of_other_pairs_Å": {"Ru–Ru": 3.79}, "lowest_mixture_of_other_formulas": [{"formula": "RuRh8", "space_group": "I4/mmm", "share_of_atoms": 0.771, "formation_energy_eV_per_atom": -0.002, "structure_is_from": "Alexandria"}, {"formula": "RuRh", "space_group": "P-3m1", "share_of_atoms": 0.229, "formation_energy_eV_per_atom": -0.008, "structure_is_from": "Alexandria"}], "energy_above_that_mixture_meV_per_atom": 19}, "measured": ["Measured on Rh0.8Ru0.2 (alloy, Fm-3m): Sommerfeld coefficient 4.59 mJ/(K²·mol of atoms) (low-temperature specific heat)."], "structure": {"cell": {"a": 6.003, "c": 3.792}, "sites": [["Ru", "2a", 0, 0, 0], ["Rh", "8h", 0.2018, 0.3977, 0]], "relaxed_in": "r²SCAN", "before_relaxation": {"source": "a calculated one from the Alexandria database", "space_group": "I4/m", "cell": {"a": 6.069, "c": 3.83}, "sites": [["Ru", "2a", 0, 0, 0], ["Rh", "8h", 0.2018, 0.3977, 0]]}}, "notes_on_the_results": {"notes": ["Another structure of this formula, one from the Materials Project in space group R-3m, lies 3 meV per atom below the crystal, which counts as a tie, and has nearly the same volume.", "No lower state came from starting with parallel or opposed spins."]}, "run_times": {"relaxation_and_ground_state": ["The learned potential PET-MAD, first guess at the structure, which DFT may not use (5 atoms): 10 s on 4 vCPUs (AMD EPYC).", "r²SCAN single point, 13 runs: from 7 s (5 atoms, 500 k-points, light settings) to 26 s (5 atoms, 500 k-points, spin-polarised, light settings) on 4 vCPUs (Intel Xeon), summing to 2.9 min.", "r²SCAN single point, 2 runs (10 atoms, 324 k-points, spin-polarised, light settings): 7 to 10 s each on 16 vCPUs (AMD EPYC).", "r²SCAN relaxation (5 atoms, 640 k-points, 5 steps): 14 s on 4 vCPUs (Intel Xeon).", "r²SCAN single point with band energies (5 atoms, 768 k-points, bands at 414 k-points): 22 s on 4 vCPUs (Intel Xeon).", "Together these used 19 vCPU-minutes."]}}